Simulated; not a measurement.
{"material": "Two layers of WS₂, parallel, under a vertical pressure of 0.5 GPa", "series": ["Two layers of WS₂, parallel: the vertical pressure changes"], "method": "Plane-wave PAW DFT in VASP, with static nuclei and a dipole correction, for a free-standing stack. It's relaxed in r²SCAN+rVV10 at 380 eV and 12×12 k-points, and again in each of rev-vdW-DF2, optB86b-vdW and LDA, on that method's own lattice. The lattice is the lone layer's. HSE06-D3(BJ) gives single points on the r²SCAN+rVV10 structures, at 350 eV and 9×9 k-points. Levels are generalised Kohn–Sham ones, on the mesh and the lines of symmetry, or for HSE06 on its mesh and at the main method's edges and valleys. Spin–orbit coupling is left out unless it's named, and starts with spin were tried in r²SCAN+rVV10. Each layer's type of structure is assumed, and it may never have been made in that form. The whole upper layer is shifted along the cell's long diagonal, and at each shift only its mean place in the plane is held. Each stacking keeps its symmetry, which in the hollows is threefold. Barriers and stresses are read from a Fourier series through those energies and slopes. The pressure is a constant force on the outermost atoms, whose work the energies include. Real bilayers switch by moving their walls, so the barrier gives no coercive field. The FFT grids are set by hand, so that compared runs share them, and VASP warns wherever one is under its accurate size.", "definitions": "In the eclipsed stacking the facing anions lie over each other, and the hollow ones are a third and two thirds of the cell's long diagonal from it. A stacking's letters are its planes' sites from the bottom, with capitals for the anions and a space between layers. Two layers are parallel if the sites run the same way from the first plane of each to its second. The binding energy is against the layers alone on the same lattice, per area of one interface, and a spacing is between the facing planes of atoms. The potential's step is the electrostatic potential in the vacuum above less that below, and so is positive where the dipole points up. An electron's vacuum level is that much higher below than above. The polarisation is the dipole per area, which is ε₀ times the step. The moved electrons are those that cross the middle of a gap as the layers are put together.", "known_errors": ["Against measurements, r²SCAN+rVV10's mean absolute error, as a share of their mean, is 16% for the steps of BN's and four dichalcogenides' parallel stacks of 2 to 6 layers (chiefly Wang et al., arXiv:2108.07659, and Cao et al., arXiv:2407.20303; 14 values, mostly too low; 18% in changes between like cases, with 13 of 16 the right way; mark met); 2.8% for a BN bilayer's steps up to 1.7 GPa (arXiv:2609.30491; 5 values, mostly too high; 13% in changes between like cases, with 10 of 10 the right way; mark met); 6% for the splittings at K between the layers of WSe₂ (2 values; 36% in changes between like cases, with 1 of 1 the right way; mark met); 7% for bilayers' shear modes (10 values, mostly too low; 29% in changes between like cases, with 4 of 4 the right way; mark met); 6% for their breathing modes (7 values, mostly too low; 48% in changes between like cases, with 5 of 5 the right way; mark met); 51% for a shear wall's width in WS₂ (Weston et al., arXiv:1911.12664, who don't define it; 1 value, too high; mark missed); 0.3% for hexagonal layers' lattice constants, against their bulk crystals' (11 values, mostly too high; 2.2% in changes between like cases, with 53 of 53 the right way; mark met); 1.6% for the distances between layers' middles, against their bulk crystals' (13 values, mostly too high; 3.4% in changes between like cases, with 67 of 67 the right way; mark met). The marks are our own, and were set beforehand.", "Barriers and binding energies weren't checked against measurements. In an early sample of these bilayers, the bridge's energy differs from the RPA's by 6% (40 cases, and 30% at worst) in r²SCAN+rVV10, and by 77% (40 cases, mostly above, and 124% at worst) in HSE06-D3(BJ). Neither the RPA nor HSE06-D3(BJ) has its own spacings, on which that energy depends steeply.", "The LDA has no long-range dispersion. Its binding energies in an early sample of bilayers differ from r²SCAN+rVV10's by 34% (144 cases, mostly below, and 50% at worst).", "In an early sample, Quantum ESPRESSO differs from VASP by 7% (47 cases, mostly below, and at worst −9.9 against +1.9 mV) in the step, and 11% (56 cases, mostly below, and 18% at worst) in the bridge's energy. Each such percentage is the sum of the differences' sizes over the sum of the values'. A later case can differ by more than the sample's worst.", "A Janus layer's own step differs between the codes through Quantum ESPRESSO's potentials, which were made for PBE. In one MoSSe layer its step is 11% under VASP's with PseudoDojo's and 5% over with SG15's, while harder potentials move VASP's by under 2%.", "Band edges and gaps weren't checked against measurements. These methods' gaps, HSE06's included, are usually under a free layer's quasiparticle gap."], "layers_from_the_bottom": [{"layer": "WS₂", "structure": "trigonal prismatic (H)", "r²SCAN+rVV10": {"own_lattice_constant_A": 3.173, "strain_percent": 0.0, "size_of_its_own_step_V": 0.0}}], "symmetry": "The two hollow stackings are each other's mirror images, with the same energy and opposite dipoles. So only the first is listed, and the bridge and the eclipsed stacking have no vertical dipole.", "lattice_constant_A": {"r²SCAN+rVV10": 3.173, "rev-vdW-DF2": 3.17, "optB86b-vdW": 3.168, "LDA": 3.131}, "stackings": {"first hollow": {"sites": "AbA BcB", "spacing_A": {"r²SCAN+rVV10": 3.071, "rev-vdW-DF2": 2.989, "optB86b-vdW": 3.006, "LDA": 2.875}, "potential's_step_mV": {"r²SCAN+rVV10": -61.1, "rev-vdW-DF2": -69.4, "optB86b-vdW": -65.4, "LDA": -90.0, "HSE06-D3(BJ)": -55.3}, "upward_force_left_on_the_upper_layer_eV_per_A_per_cell": {"HSE06-D3(BJ)": -0.145}, "electrons_moved_up_1e12_per_cm2": {"r²SCAN+rVV10": [1.93]}, "rise_of_the_mean_potential_at_the_atoms_between_the_layers_mV": {"r²SCAN+rVV10": -60.4, "rev-vdW-DF2": -68.2, "rev-vdW-DF2 with spin–orbit coupling": -67.6, "optB86b-vdW": -64.3, "LDA": -88.2, "HSE06": -54.7}, "shear_mode_of_rigid_layers_per_cm": {"r²SCAN+rVV10": 18.1, "rev-vdW-DF2": 19.2, "optB86b-vdW": 18.8, "LDA": 21.5}, "breathing_mode_of_rigid_layers_per_cm": {"r²SCAN+rVV10": 31.9, "rev-vdW-DF2": 32.6, "optB86b-vdW": 32.0, "LDA": 32.9}, "gap_eV": {"r²SCAN+rVV10": 1.463, "rev-vdW-DF2": 1.378, "rev-vdW-DF2 with spin–orbit coupling": 1.233, "optB86b-vdW": 1.406, "LDA": 1.287, "HSE06": 1.86}, "valence_and_conduction_edges_against_the_vacuum_above_eV": {"r²SCAN+rVV10": [-5.518, -4.055], "rev-vdW-DF2": [-5.548, -4.17], "rev-vdW-DF2 with spin–orbit coupling": [-5.54, -4.307], "optB86b-vdW": [-5.515, -4.109], "LDA": [-5.486, -4.199], "HSE06": [-5.728, -3.868]}, "their_places": {"r²SCAN+rVV10": ["Γ, with 46% and 54% on the layers from the bottom", "K, with 100% and 0% on the layers from the bottom"], "rev-vdW-DF2 with spin–orbit coupling": ["Γ, with 46% and 54% on the layers from the bottom", "0.53 of the way from Γ to K, with 63% and 37% on the layers from the bottom"], "HSE06": ["Γ, with 47% and 53% on the layers from the bottom", "K, with 100% and 0% on the layers from the bottom"]}, "splitting_of_the_top_two_filled_levels_at_K_meV": {"r²SCAN+rVV10": 69.0, "rev-vdW-DF2": 78.0, "rev-vdW-DF2 with spin–orbit coupling": 79.0, "optB86b-vdW": 74.0, "LDA": 104.0, "HSE06": 62.0}}, "bridge": {"sites": "midway between the hollows", "energy_over_the_first_hollow_meV_per_cell": {"r²SCAN+rVV10": 16.58, "LDA": 21.31, "HSE06-D3(BJ)": 28.67}, "spacing_A": {"r²SCAN+rVV10": 3.174, "LDA": 3.013}, "upward_force_left_on_the_upper_layer_eV_per_A_per_cell": {"HSE06-D3(BJ)": -0.136}}, "eclipsed": {"sites": "AbA AbA", "energy_over_the_first_hollow_meV_per_cell": {"r²SCAN+rVV10": 81.31, "optB86b-vdW": 81.48, "LDA": 82.59, "HSE06-D3(BJ)": 137.16}, "spacing_A": {"r²SCAN+rVV10": 3.634, "rev-vdW-DF2": 3.57, "optB86b-vdW": 3.576, "LDA": 3.568}, "upward_force_left_on_the_upper_layer_eV_per_A_per_cell": {"HSE06-D3(BJ)": -0.114}}}, "sliding_between_the_hollows": {"change_in_the_step_from_the_first_to_the_second_mV": {"r²SCAN+rVV10": 122.3, "rev-vdW-DF2": 138.8, "optB86b-vdW": 130.8, "LDA": 180.0, "HSE06-D3(BJ)": 110.6}, "half_the_change_in_polarisation_pC_per_m": {"r²SCAN+rVV10": 0.541, "rev-vdW-DF2": 0.614, "optB86b-vdW": 0.579, "LDA": 0.797, "HSE06-D3(BJ)": 0.489}, "methods_agree_on_that_change's_sign": "yes", "barrier_from_the_lower_hollow_meV_per_cell": {"r²SCAN+rVV10": 16.58, "LDA": 21.31}, "barrier_from_the_lower_hollow_meV_per_A2": {"r²SCAN+rVV10": 1.901, "LDA": 2.51}, "largest_shear_stress_out_of_the_lower_hollow_MPa": {"r²SCAN+rVV10": 523.0, "optB86b-vdW": 557.0, "LDA": 711.0}}, "lone_wall_between_opposite_domains": {"model": "These are worked out from each method's sliding curve and the layer's stiffness, by the continuum Frenkel–Kontorova model of two flat sheets that share the strain, and not from a cell with a wall in it. A shear wall runs along the slip, and a tensile one across it. The width is the slip over its steepest gradient.", "layer's_C11_and_C12_N_per_m": {"r²SCAN+rVV10": [159.1, 35.3], "rev-vdW-DF2": [150.3, 31.2], "optB86b-vdW": [151.2, 31.5], "LDA": [158.4, 32.1]}, "shear_wall's_energy_eV_per_nm": {"r²SCAN+rVV10": 1.047, "rev-vdW-DF2": 1.084, "optB86b-vdW": 1.062, "LDA": 1.213}, "shear_wall's_width_nm": {"r²SCAN+rVV10": 4.13, "rev-vdW-DF2": 3.84, "optB86b-vdW": 3.94, "LDA": 3.58}, "tensile_wall's_energy_eV_per_nm": {"r²SCAN+rVV10": 1.679, "rev-vdW-DF2": 1.723, "optB86b-vdW": 1.688, "LDA": 1.921}, "tensile_wall's_width_nm": {"r²SCAN+rVV10": 6.62, "rev-vdW-DF2": 6.1, "optB86b-vdW": 6.26, "LDA": 5.67}}, "r²SCAN+rVV10_along_the_long_diagonal": {"shift_from_the_eclipsed_stacking_A": [0.0, 0.916, 1.832, 2.29, 2.748], "energy_meV_per_cell": [81.31, 50.39, 0.0, 9.42, 16.58], "spacing_A": [3.634, 3.402, 3.071, 3.13, 3.174], "potential's_step_mV": [0.0, -10.3, -61.1, -39.3, 0.0]}, "r²SCAN+rVV10_structure_in_the_first_hollow": {"cell_A": [[2.7482, -1.5867, 0.0], [2.7482, 1.5867, 0.0], [0.0, 0.0, 24.0]], "fractional_positions": {"S": "0.0000 0.0000 0.3057; 0.0000 0.0000 0.4360; 0.3333 0.3333 0.5640; 0.3333 0.3333 0.6943", "W": "0.3333 0.3333 0.3709; 0.6667 0.6667 0.6291"}}, "run_times": ["r²SCAN+rVV10 relaxation in VASP, 5 runs (3 to 6 atoms): 40 to 223 s each on 8 vCPUs (AMD EPYC, Intel Xeon).", "r²SCAN+rVV10 relaxation in VASP, 6 runs (3 to 6 atoms): 91 to 323 s each on 16 vCPUs (AMD EPYC, Intel Xeon).", "r²SCAN+rVV10 single point and bands in VASP (6 atoms): 115 s on 16 vCPUs (AMD EPYC).", "r²SCAN+rVV10 single points in VASP (6 atoms): 433 s on 8 vCPUs (Intel Xeon).", "rev-vdW-DF2 relaxation in VASP, 9 runs (3 to 6 atoms): 31 to 262 s each on 8 vCPUs (AMD EPYC, Intel Xeon).", "rev-vdW-DF2 single point and bands in VASP (6 atoms): 95 s on 8 vCPUs (AMD EPYC).", "rev-vdW-DF2 single point and bands with spin–orbit coupling in VASP (6 atoms): 244 s on 16 vCPUs (AMD EPYC).", "rev-vdW-DF2 single points in VASP (6 atoms): 173 s on 8 vCPUs (Intel Xeon).", "optB86b-vdW relaxation in VASP, 9 runs (3 to 6 atoms): 34 to 202 s each on 8 vCPUs (AMD EPYC, Intel Xeon).", "optB86b-vdW single point and bands in VASP (6 atoms): 91 s on 8 vCPUs (Intel Xeon).", "optB86b-vdW single points in VASP (6 atoms): 200 s on 8 vCPUs (AMD EPYC).", "LDA relaxation in VASP, 9 runs (3 to 6 atoms): 21 to 246 s each on 8 vCPUs (AMD EPYC, Intel Xeon).", "LDA single point and bands in VASP (6 atoms): 84 s on 8 vCPUs (AMD EPYC).", "LDA single points in VASP (6 atoms): 161 s on 8 vCPUs (AMD EPYC).", "HSE06-D3(BJ) single point in VASP, 3 runs (6 atoms): 678 to 1,124 s each on 32 vCPUs (AMD EPYC, Intel Xeon).", "r²SCAN+rVV10 single points with spin in VASP (6 atoms): 769 s on 8 vCPUs (Intel Xeon).", "r²SCAN+rVV10 single points of the layers, together and alone, in VASP (6 atoms): 152 s on 8 vCPUs (AMD EPYC)."]}